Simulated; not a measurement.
{"formula": "Cs3Cu2HgF9", "space_group": "C2", "property": "Bader charges", "method": {"name": "r²SCAN+U (U = 3 eV on Cu), with Bader's analysis of the density", "program": "our DFT code", "known_error": "In our tests on over 100 crystals, our DFT code's and VASP's mean charges of an element differed by 0.01 e in the median, and by about 0.3 e at most, in perchlorates, where our DFT code's match a calculation with all the electrons."}, "notes": ["A Bader charge is not an oxidation state: in a salt it's usually smaller, and in an alloy it also counts how the atoms share the space.", "Our own script averages the atoms' charges, and gives any maximum of the density on a bond between two like atoms of a non-metal or metalloid to those atoms.", "The values leave out spin–orbit coupling.", "The remaining notes are on the crystal's structure and ground state.", "In our tests on five chlorides and bromides, the gap in r²SCAN with a U was up to 1.5 eV too narrow. We have tested no fluoride, whose gap may be several eV too narrow.", "r²SCAN+U can choose the wrong magnetic order, or give one to a crystal that really has none.", "With a U, an order of the d orbitals can distort a crystal far more than it really does."], "structure": {"cell": {"a": 10.522, "b": 6.285, "c": 7.592, "beta": 93.22}, "sites": [["Cs", "2a", 0, 0, 0], ["Cs", "4c", 0.1709, 0.4916, 0.6729], ["Cu", "4c", 0.156, 0.4917, 0.1678], ["Hg", "2b", 0, 0.9807, 0.5], ["F", "2a", 0, 0.5107, 0], ["F", "4c", 0.0783, 0.2383, 0.331], ["F", "4c", 0.0861, 0.7117, 0.3125], ["F", "4c", 0.1869, 0.9953, 0.6791], ["F", "4c", 0.2315, 0.2951, 0.0213]], "relaxed_in": "r²SCAN+U (U = 3 eV on Cu)", "starting_structure": "a calculated one from the Alexandria database"}, "values": {"mean_charges_e": {"Cs": 0.92, "Cu": 1.42, "Hg": 1.31, "F": -0.77}, "mean_basin_volumes_Å3": {"Cs": 30.1, "Cu": 9.6, "Hg": 17.6, "F": 13.7}}, "ground_state": {"method": "r²SCAN+U", "program": "our DFT code", "energy_above_hull_meV_per_atom": 22, "magnetic_order": "antiferromagnetic"}, "notes_on_the_results": {"notes": ["The remaining notes are on the crystal's structure and ground state.", "The crystal's relaxation began in space group P-3m1 with 15 atoms in the primitive cell, and didn't keep that symmetry."]}, "run_times": {"this_property": ["Our DFT code, r²SCAN+U single point with Bader charges (30 atoms, 72 k-points, spin-polarised): 88 s on 16 vCPUs (Intel Xeon)."]}}